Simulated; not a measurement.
{"formula": "YBiO3", "space_group": "Pnma", "property": "point defect", "of": {"defect": "Y vacancy"}, "method": {"name": "HSE06 supercell at one k-point, with the atoms held where r²SCAN left them after a search in PBEsol, and corrected for its size", "program": "VASP 6.6.1, with our DFT code for the band gap and the permittivities, and pydefect 0.10.1 for the correction"}, "notes": ["Charges from +3 to −3 were calculated, in a supercell of 80 atoms whose images lie 11.5 Å apart. There, at one mean-value k-point, away from Γ, VASP relaxed 41 defect structures with PBEsol, and then, with r²SCAN, the best at each charge that the defect held. A relaxation stops, often at its first step in the second functional, once it is predicted to gain under 4 meV more in the first or 8 meV in the second, and that gain is counted. One that runs out of steps may have up to 50 meV left. The size correction (after Kumagai and Oba) uses a static permittivity of 22 to 39 by axis.", "In such a compound of Bi, HSE06's gap may be too wide as well as too narrow, and the levels' depths err with it.", "The remaining notes are on the crystal's structure and ground state.", "With spin–orbit coupling a gap in r²SCAN is usually too narrow, so it needn't be nearer the real one than the gap without."], "caution": "Some of these results are doubtful; see the notes after them.", "structure": {"cell": {"a": 6.233, "b": 8.395, "c": 5.755}, "sites": [["Y", "4a", 0, 0, 0], ["Bi", "4c", 0.0302, 0.25, 0.4875], ["O", "4c", 0.4486, 0.25, 0.6484], ["O", "8d", 0.1798, 0.567, 0.6638]], "relaxed_in": "r²SCAN", "starting_structure": "a calculated one from the Alexandria database"}, "values": {"host_band_gap_eV": 3.94, "stable_charges": null, "transition_levels": [{"charges": "+1/-1", "above_valence_band_eV": null, "below_conduction_band_eV": null}, {"charges": "-1/-3", "above_valence_band_eV": null, "below_conduction_band_eV": null}]}, "ground_state": {"method": "r²SCAN", "program": "our DFT code", "energy_above_hull_meV_per_atom": 53, "magnetic_order": "none"}, "notes_on_the_results": {"notes": ["VASP then ran HSE06 on five of the defect's structures and on the perfect cell, with the atoms held. Those are the states that were stable in r²SCAN or might become so, and the hybrid hasn't tested any other charge. The valence-band top is the perfect cell's highest level, moved by r²SCAN's step from its k-point to the true top, and the gap of 3.9 eV is HSE06's by our DFT code. These values leave out spin–orbit coupling, which narrows the ground state's gap by 0.40 eV.", "A charge of +2 isn't counted, since its last carriers may belong to the host, and stay near the defect only in so small a cell. But it may be a real state of the defect.", "As the Fermi level rises through the gap, the defect's charge seems to go from +2 to +1, then −1, then −3. (+2/+1) isn't settled, and came out 0.25 eV above the valence-band top and 3.70 eV below the conduction-band bottom. (+1/−1) isn't settled, and came out 0.61 eV above the valence-band top and 3.34 eV below the conduction-band bottom. It takes more than one electron at once (negative U), and there the charge 0 lies 0.25 eV higher. (−1/−3) isn't settled: at a charge of −2, the search for a trapped hole found only one that has at most a quarter of its orbital on any one atom, and whose depth this method can't give. Such a carrier can still be a small polaron that one atom shares with its neighbours. By r²SCAN or r²SCAN+rVV10, with the self-interaction taken out, most that we examined had over two thirds of their orbital on seven atoms. Whatever that state's energy, the charges −1 and −3 cross 0.82 eV above the valence-band top and 3.12 eV below the conduction-band bottom. The charge of −1 may not be stable at all, since the state at a charge of −2 may lie lower.", "Counting from the valence-band top, the study from r²SCAN's energies, in the same gap, has (+1/−1) at 0.66 eV; (−1/−3) unsettled at 0.90 eV. Not all of that study's levels are settled.", "At a charge of −3, its 6 nearest O (at first 2.28 to 2.31 Å away) move about 0.2 Å outwards. At a charge of −1, its 6 nearest O (at first 2.28 to 2.31 Å away) move by 0.1 to 0.4 Å outwards. At a charge of +1, its 6 nearest O (at first 2.28 to 2.31 Å away) move by 0.1 to 0.4 Å outwards. At a charge of +2, with one unpaired electron and 86% of the atoms' spin on five O and one Bi, its 6 nearest O (at first 2.28 to 2.31 Å away) move by 0.1 to 0.4 Å outwards.", "At a charge of +1 at least one starting structure didn't settle, or rearranged the whole cell, and is left out. At a charge of −1 or above, the vacancy's holes can bond the anions around it in many ways. So further starting structures brought those anions together, or moved one towards the empty site. The most promising new structures, if any, were also relaxed in r²SCAN, and count where it finds them clearly lower. A still lower one isn't ruled out. That near the valence-band top, and at so high a charge, (+2/+1) may not lie in the gap at all, given the error of the correction for the cell's size.", "Another form of this crystal is 2 meV per atom lower, so this one may be unstable to a distortion that this supercell can't hold.", "The remaining notes are on the crystal's structure and ground state.", "Without spin–orbit coupling, a wide gap in r²SCAN of an oxide of Bi is typically within about 10% of the measured edge of absorption."], "on_the_method": {"known_error": "This sort of defect wasn't checked systematically, but donors' levels deeper than 0.1 eV were 0.3 eV from measured ones on average, and anion vacancies' 0.5 eV."}}, "run_times": {"this_property": ["Our DFT code, r²SCAN single point (20 atoms, 36 k-points): 16 s on 4 vCPUs (Intel Xeon).", "Our DFT code, HSE06 single point with band energies (20 atoms, 24 k-points, bands at 3 k-points): 76 s on 16 vCPUs (AMD EPYC).", "Our DFT code, r²SCAN single point with band energies (20 atoms, 64 k-points, bands at 4 k-points): 13 s on 4 vCPUs (AMD EPYC).", "Our DFT code, r²SCAN DFPT Γ-point phonons, permittivity and Born charges with their ground state (20 atoms, 36 k-points, further k-points of its own for the field's response): 62 s on 16 vCPUs (AMD EPYC).", "pydefect, finite-size charge corrections, 57 runs: 1 to 5 s each on 4 vCPUs, summing to 2.5 min.", "Its runs, timed or not, include those on the perfect crystal, and the semilocal search for the defect's structures."]}}